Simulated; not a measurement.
{"formula": "Ba3SrTi4O12", "space_group": "I4mm", "property": "spontaneous polarisation and its reversal", "method": {"name": "r²SCAN, by the Berry phase along a path from a relaxed non-polar structure, at 0 K", "program": "The DFT code, with our own scripts for that structure, the path, the branch and the barrier", "known_error": "In our tests on 22 ferroelectric phases, the polarisation at 0 K was typically 28% from the one measured at finite temperature and usually too high, by half or more in all five with barriers under 5 meV per atom. At worst it was 6.6 times the measured one in SrBi₂Ta₂O₉ and 3.5 times in Sn₂P₂S₆, or 1.9 and 2.3 times other published values, which we took up only after seeing those misses. No measurement tests the barrier or the field."}, "notes": ["The polarisation is the change from the reference, a non-polar structure halfway to the reversed crystal, on the one branch that the Berry phase follows over 5 points of a path from there to the crystal, which are interpolated and not relaxed. It is the charge that this route carries, and one that moves other atoms, or turns whole molecules, can give another size or the opposite sign.", "The reference was relaxed with its symmetry held, and is given with its own axes, origin and order of sites.", "The shifts of the crystal's sites run from the reference to the crystal, and are measured from the mean of the O atoms.", "The reference is the top of the path. Another route could be easier.", "The ideal field comes from the path's steepest slope of the energy against the polarisation, with the whole crystal turning over at once. Real crystals switch at far lower fields, by moving the walls between domains, if they don't break down first.", "Of five far references that were found, DFT was given only the one that a learned potential, PET-OMat, chose after relaxing each itself. No value here is the potential's.", "The remaining notes are on the crystal's structure and ground state.", "The gap in r²SCAN is typically 20 to 30% too narrow, by our tests."], "caution": "Some of these results are doubtful; see the notes after them.", "structure": {"cell": {"a": 7.912, "c": 8.123}, "sites": [["Ba", "2a", 0, 0, 0], ["Ba", "4b", 0, 0.5, 0.0006], ["Sr", "2a", 0, 0, 0.5089], ["Ti", "8c", 0.2492, 0.2492, 0.2591], ["O", "8c", 0.2466, 0.2466, 0.4848], ["O", "8d", 0.2476, 0, 0.7399], ["O", "8d", 0.2492, 0, 0.2408]], "relaxed_in": "r²SCAN", "starting_structure": "an ordered model of a disordered alloy, made by putting other elements into a structure from the Materials Project or the Crystallography Open Database and relaxing it with the learned potential PET-OMat"}, "values": {"spontaneous_polarisation_μC_per_cm2": 37.0, "switching_barrier_upper_bound_meV_per_atom": 4.0, "polar_well_depth_upper_bound_meV_per_atom": 4.0, "ideal_switching_field_upper_bound_MV_per_cm": 2.1, "its_components_along_the_axes_μC_per_cm2": {"c": 37.0}, "quanta_between_branches_μC_per_cm2": {"c": 51.2}, "shifts_along_the_polarisation_Å": {"Ba1": 0.09, "Ba2": 0.1, "Sr": 0.17, "Ti": 0.17, "O1": -0.03, "O2": 0.03, "O3": 0.0}, "reference_band_gap_eV": 2.19, "reference_energy_above_the_crystal_meV_per_atom": 4.0, "reference_structure": {"space_group": "Im-3m", "cell": {"a": 7.945}, "sites": [["Ba", "6b", 0, 0.5, 0.5], ["Sr", "2a", 0, 0, 0], ["Ti", "8c", 0.25, 0.25, 0.25], ["O", "24h", 0, 0.2481, 0.2481]]}}, "ground_state": {"method": "r²SCAN", "program": "dft", "energy_above_hull_meV_per_atom": 6, "magnetic_order": "none"}, "notes_on_the_results": {"notes": ["The path has a gap at every point that was calculated.", "The search went on to far references, which take a large shear, or a shift of over 1.2 Å for some atom or 0.56 Å as a root mean square. Their paths' values are printed only for comparison, since a real crystal may well not switch by so long a route.", "A far one, in space group I4/mmm, lies 530 meV per atom above the crystal. Its unrelaxed path's barrier is 530 meV per atom, and it carries 14.2 μC/cm²."]}, "run_times": {"this_property": ["r²SCAN relaxation, 2 runs (20 atoms, 32 k-points): 14 s (7 steps) and 18 s (6 steps) on 4 vCPUs (AMD EPYC).", "r²SCAN relaxation (20 atoms, 4×4×4 k-mesh, 3 steps): 7 s on 16 vCPUs (AMD EPYC).", "r²SCAN single point, 2 runs (20 atoms): 10 s (6×6×6 k-mesh) and 15 s (144 k-points) on 4 vCPUs (AMD EPYC).", "r²SCAN single point with band energies, 2 runs (20 atoms, 32 k-points): 8 s (bands at 4 k-points) and 10 s (bands at 19 k-points) on 4 vCPUs (AMD EPYC).", "r²SCAN single point with band energies, 2 runs (20 atoms, 5×5×5 k-mesh): 10 s (bands at 60 k-points) and 11 s (bands at 23 k-points) on 16 vCPUs (AMD EPYC).", "r²SCAN single point with Berry-phase polarisation, 15 runs (20 atoms): from 32 s (5×5×5 k-mesh) to 98 s (6×6×6 k-mesh) on 4 vCPUs (AMD EPYC), summing to 19 min.", "The learned potential PET-OMat, screening of polarisation-switching paths (20 atoms, 5 paths): 31 s on 4 vCPUs (AMD EPYC).", "Together these used 89 vCPU-minutes."]}}